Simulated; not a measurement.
{"formula": "Ca3Au5Zn6", "space_group": "Pmmn", "property": "electric field gradients and quadrupole couplings", "method": {"name": "r²SCAN", "program": "dft", "known_error": "In our tests on 74 crystals, 83 quadrupole couplings of various elements lay typically 10% from the measured ones, and within 25% four times in five, though small ones can be far off."}, "notes": ["Spin–orbit coupling is left out, which can move the gradients at and beside Au. In our tests it moved some heavy elements' by next to nothing, and Bi's in Bi₂Se₃ by over half."], "caution": "Some of these results are doubtful; see the notes after them.", "values": {"sites": null}, "structure": {"origin_choice": 2, "cell": {"a": 4.391, "b": 12.919, "c": 9.491}, "sites": [["Ca", "2a", 0.25, 0.25, 0.2451], ["Ca", "4e", 0.25, 0.56, 0.2486], ["Au", "2a", 0.25, 0.25, 0.7037], ["Au", "4e", 0.25, 0.1313, 0.9644], ["Au", "4e", 0.25, 0.5881, 0.6332], ["Zn", "2b", 0.25, 0.75, 0.0422], ["Zn", "2b", 0.25, 0.75, 0.4664], ["Zn", "4e", 0.25, 0.1006, 0.5166], ["Zn", "4e", 0.25, 0.5697, 0.9084]], "relaxed_in": "r²SCAN", "starting_structure": "a calculated one from the Alexandria database"}, "ground_state": {"method": "r²SCAN", "program": "dft", "energy_above_hull_meV_per_atom": 0, "magnetic_order": "none"}, "notes_on_the_results": {"notes": ["The gradients are for atoms at rest. Vzz is the tensor's principal value of largest size, in 10²¹ V/m², and η its asymmetry. C_Q is the size of eQVzz/h, for ¹⁹⁷Au, which has spin 3/2 and Q = +547 mb (Stone, IAEA, INDC(NDS)-0833, 2021). A site's number counts its element's sites in the structure's order. None is given as a value, since a gradient at Au didn't settle.", "The gradient at Au1 didn't settle, since its Vzz of about −5.91 changes by 1.63 on a coarser mesh of k-points.", "At Au2, Vzz = +21.5 at 72° to its shortest bond (to Zn) and η = 0.58, so ¹⁹⁷Au has C_Q = 284 MHz and its NQR line at 150 MHz.", "At Au3, Vzz = −15.4 at 22° to its shortest bond (to Zn) and η = 0.58, so ¹⁹⁷Au has C_Q = 204 MHz and its NQR line at 108 MHz. A coarser mesh of k-points changes it by 6%.", "By Löwdin's projections, Au2's d orbitals hold 9.74 electrons, and dxy + dx²−y² − (dxz + dyz)/2 − dz² is 0.00, with z along the axis of Vzz; Au3's d orbitals hold 9.74 electrons, and dxy + dx²−y² − (dxz + dyz)/2 − dz² is +0.01, with z along the axis of Vzz. These counts move charge from anions to cations, so they compare only between sites with like neighbours, and to about 0.03 electron. A positive imbalance makes Vzz more positive, but uneven p orbitals, which aren't counted, often outweigh it.", "Vzz at other sites: Ca1 −0.89 (with η = 0.88, so of unsure sign), Ca2 +1.79, Zn1 +8.12, Zn2 −1.37, Zn3 +2.45, Zn4 −2.90.", "At another element's site that isn't called unsure, a coarser mesh of k-points may change the gradient by up to a quarter, or by 0.04 × 10²¹ V/m² where it is small."]}, "run_times": {"this_property": ["r²SCAN single point with electric field gradients, 2 runs (28 atoms, 800 eV cutoff): 2.6 min (192 k-points) and 2.8 min (120 k-points) on 16 vCPUs (Intel Xeon).", "r²SCAN single point (28 atoms, 162 k-points): 1.7 min on 16 vCPUs (Intel Xeon).", "Together these used 1.9 vCPU-hours."]}}